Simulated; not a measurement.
{"formula": "Ta2GaC", "space_group": "P6_3/mmc", "property": "surface energy and work function", "of": {"face": "(1 0 -1 1)", "termination": "half a plane of C, with Ga at 0.22 Å beneath it as cut"}, "method": {"name": "r²SCAN on a slab", "program": "dft", "known_error": "In our r²SCAN tests, work functions were 0.2 eV too low on average and up to 0.7 (37 faces of 16 crystals), and five elements' mean surface energies within 21% of measurement; compounds' are untested."}, "notes": ["The surface stress is rough: in our test on one face of a metal, it went from 0.8 to 1.9 N/m with the mesh and the thickness.", "The cut leaves half of one plane on each side, and a face that ends in a whole plane can have very different values.", "The cut breaks 25.6 Ta–Ta (3.05 to 3.11 Å), 11.6 Ta–C (2.18 Å), 9.3 Ga–Ga (3.11 Å) and 9.3 Ta–Ga (2.81 Å) bonds per nm², for the two new faces together.", "The slab is bare and stoichiometric. A learned potential (PET-OMat) chose its cut and starting positions, from which r²SCAN relaxed it. A reconstruction may have been missed, and no other thickness was tried.", "The values leave out spin–orbit coupling."], "values": {"surface_energy_J_per_m2": 2.3, "work_function_eV": 4.33, "tensile_surface_stress_averaged_over_directions_N_per_m": 1.7, "outer_atoms_move_out_from_slab_middle_A": {"C": -0.17}}, "structure": {"cell": {"a": 3.105, "c": 13.572}, "sites": [["Ta", "4f", "1/3", "2/3", 0.5909], ["Ga", "2c", "1/3", "2/3", 0.25], ["C", "2a", 0, 0, 0]], "relaxed_in": "r²SCAN", "starting_structure": "a calculated one from the Materials Project", "slab": {"atoms": 64, "thickness_A": 10.6, "surface_cell": {"a": 6.21, "b": 13.92, "gamma": 83.6}}}, "ground_state": {"method": "r²SCAN", "program": "dft", "energy_above_hull_meV_per_atom": 0, "magnetic_order": "none"}, "notes_on_the_results": {"notes": ["Another cut of this face gives 2.37 J/m², as the mean of its two sides."]}, "run_times": {"this_property": ["The learned potential PET-OMat, screening and relaxations of candidate slabs, 3 runs (at most 112 atoms): from 46 s (1 face) to 3.0 min (13 faces) on 16 vCPUs (Intel Xeon), summing to 4.6 min.", "r²SCAN relaxation in a fixed cell (8 atoms, 144 k-points, cell with vacuum, 4 steps): 21 s on 4 vCPUs (AMD EPYC).", "r²SCAN relaxation in a fixed cell, 4 runs (cell with vacuum): from 3.7 min (32 atoms, 36 k-points, 5 steps) to 11 min (64 atoms, 18 k-points, 5 steps) on 16 vCPUs, summing to 27 min.", "r²SCAN single point, 4 runs (8 atoms): from 12 s (1,620 k-points) to 1.7 min (1,800 k-points) on 4 vCPUs (Intel Xeon), summing to 3.5 min.", "r²SCAN single point, 6 runs: from 34 s (16 atoms, 900 k-points) to 2.6 min (64 atoms, 36 k-points, cell with vacuum) on 16 vCPUs, summing to 8.9 min.", "Together these used 11 vCPU-hours.", "These runs were for 5 cuts of its faces together."]}}